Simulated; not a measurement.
{"formula": "TbCl2F", "space_group": "C2/c", "property": "orbital make-up of the electronic states", "method": {"name": "r²SCAN, with Löwdin's projections of the states", "program": "our DFT code", "known_error": "In our tests on 61 crystals, our DFT code and VASP agreed within 0.05 eV on a centre and 1 point on a share nine times in ten, but another choice of orbitals often changes a share by 10 to 60% of itself, and typically moves a centre by 0.1 eV, or by 0.3 for an early metal's d and 0.7 for a metal's p."}, "notes": ["Our DFT code projects the states on free atoms' orbitals, made orthogonal by Löwdin's method, and our own script averages over energy, so counts and shares are approximate.", "A shell's centre is the mean energy of the middle 80% of its filled states, over all its element's atoms, and its marks are the means around their 10% and 90% points. Its count includes its share of the bonds, so a formally empty shell has one too.", "What a shell has below the lowest energy that is counted, as in the 2s bands of N, O and F, is left out, so its count can be short.", "Energies are from the valence-band top, and states are counted down to −12 eV. A shell may have gaps between its marks, so its centre is a mean and needn't be a level. Weight in a distant band can pull a mark far out, and the centre too.", "The shares of the highest filled and the lowest empty state are means over any states that are degenerate with them. Those within 0.3 eV can differ, since a flatter band nearby can outweigh that state.", "The rest of the states lies in shells that aren't named, such as most elements' outer s, or in no orbital, as between the atoms. Most metals' empty p shells aren't projected on, so their neighbours' counts and shares take in part of that weight.", "The d shell of Tb is wide enough to take in part of the neighbours' states, so its weight in the filled states can be too high.", "The remaining notes are on the crystal's structure and ground state.", "Tb is calculated as trivalent, with its 4f electrons held in the core, so their moment and levels are left out. Its PAW file is pslibrary's, regenerated with an added f projector that was set by agreement with VASP.", "Tb's filled 4f level can really lie above the anions' bands, and narrow the gap greatly.", "The gap in r²SCAN is usually too narrow, unless a real 4f level lies inside it."], "structure": {"cell": {"a": 8.884, "b": 5.808, "c": 6.827, "beta": 109.79}, "sites": [["Tb", "4e", 0, 0.2316, 0.25], ["Cl", "8f", 0.1896, 0.4732, 0.6059], ["F", "4a", 0, 0, 0]], "relaxed_in": "r²SCAN", "starting_structure": "a calculated one from the Materials Project"}, "values": {"filled_shells": {"Tb 5d": {"electrons_per_atom": 1.2, "centre_eV": -2.81, "lower_mark_eV": -4.3, "upper_mark_eV": -1.0}, "Cl 3p": {"electrons_per_atom": 5.4, "centre_eV": -1.47, "lower_mark_eV": -3.0, "upper_mark_eV": -0.3}, "F 2p": {"electrons_per_atom": 5.5, "centre_eV": -3.59, "lower_mark_eV": -4.4, "upper_mark_eV": -2.1}}, "shares_within_0.3_eV_of_the_valence_band_top_percent": {"Cl 3p": 97, "F 2p": 1, "Tb 5d": 1, "the rest": 1}, "shares_within_0.3_eV_of_the_conduction_band_bottom_percent": {"Tb 5d": 89, "Cl 3p": 2, "F 2p": 1, "the rest": 7}, "shares_of_the_highest_filled_state_percent": {"Cl 3p": 97, "Tb 5d": 1, "F 2p": 1}, "shares_of_the_lowest_empty_state_percent": {"Tb 5d": 94, "Cl 3p": 1, "F 2p": 1, "the rest": 4}}, "ground_state": {"method": "r²SCAN", "program": "our DFT code", "energy_above_hull_meV_per_atom": 2, "magnetic_order_without_4f_moments": "none"}, "run_times": {"this_property": ["Our DFT code, r²SCAN single point with density of states (8 atoms, 144 k-points, 1,296-point k-mesh for the density of states): 13 s on 16 vCPUs (AMD EPYC)."]}}